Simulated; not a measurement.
{"material": "amorphous Y₅₅Hf₄₅ oxynitride with 27% N", "nominal_atomic_percent": {"Hf": 17.86, "N": 16.28, "O": 44.03, "Y": 21.83}, "how_its_cells_were_made": "The learned potential PET-MAD-S 1.6 cooled 6 melts of about 101 atoms (starting temperature 4400 to 4500 K) at 96 to 290 K/ps, with its pressure corrected to DFT's, to 45% of their starting temperature, and then to 300 K in a few ps. VASP, in r²SCAN+rVV10 without spin, then relaxed each glass's atoms and volume at 0 K. Springs kept the hot anions from pairing. So fast a quench leaves more disorder than a real glass has, and the composition may really crystallise or unmix.", "cell": "Number 6 of 6. One cell's values scatter about the glass's.", "atoms_in_the_cell": {"Hf": 18, "N": 16, "O": 45, "Y": 22}, "structure": {"method": "A learned potential's quench, last relaxed in r²SCAN+rVV10 by our DFT code.", "cubic_cell_side_angstrom": 11.207, "positions_angstrom": {"Hf": [[2.35, 7.75, 8.19], [7.64, 2.44, 6.5], [2.36, 9.37, 10.84], [3.25, 8.5, 2.52], [6.11, 11.16, 5.33], [8.15, 10.01, 2.73], [9.68, 2.17, 8.71], [5.51, 5.2, 6.92], [9.95, 10.75, 0.28], [1.79, 1.46, 10.61], [5.31, 2.14, 8.82], [10.45, 3.36, 0.35], [0.01, 8.67, 2.19], [8.01, 8.37, 0.18], [4.36, 10.24, 8.51], [4.68, 8.27, 5.91], [4.16, 0.53, 2.26], [9.28, 4.61, 5.25]], "N": [[10.36, 7.45, 3.42], [4.12, 0.32, 4.3], [10.13, 10.55, 2.57], [4.52, 3.58, 7.64], [5.69, 1.56, 1.61], [7.91, 10.44, 0.73], [1.83, 7.94, 1.2], [10.0, 8.58, 0.43], [7.93, 0.41, 6.35], [3.17, 9.33, 6.95], [9.75, 3.08, 6.89], [3.83, 8.48, 9.61], [9.41, 0.2, 9.61], [2.61, 1.7, 1.51], [7.54, 2.28, 8.61], [11.01, 4.82, 1.54]], "O": [[1.27, 3.5, 10.69], [0.92, 10.73, 0.22], [1.48, 6.18, 9.4], [0.0, 10.5, 6.04], [1.4, 4.42, 7.32], [8.67, 9.33, 4.71], [7.33, 4.51, 6.36], [5.82, 9.17, 4.49], [6.19, 5.9, 8.81], [2.89, 11.08, 9.71], [9.03, 6.18, 9.04], [0.47, 1.48, 8.85], [4.64, 7.33, 1.67], [3.76, 5.29, 10.75], [4.52, 4.91, 5.16], [5.9, 9.55, 7.15], [9.32, 9.09, 7.67], [5.95, 3.21, 10.47], [6.14, 2.17, 5.07], [3.69, 10.02, 1.28], [2.33, 1.29, 6.53], [5.79, 0.16, 9.61], [0.01, 4.64, 4.81], [7.65, 8.06, 2.28], [5.74, 4.25, 2.19], [2.8, 4.8, 2.2], [2.34, 3.56, 4.85], [1.6, 9.68, 3.37], [7.51, 6.33, 0.26], [6.28, 7.04, 6.15], [3.51, 2.35, 9.94], [0.35, 1.63, 4.15], [8.44, 3.1, 0.73], [9.92, 3.88, 9.69], [10.94, 1.53, 0.84], [3.45, 7.45, 4.36], [3.73, 6.54, 7.16], [7.41, 0.36, 3.67], [1.09, 8.94, 9.27], [0.88, 7.17, 6.79], [5.07, 0.81, 7.16], [8.14, 5.32, 3.7], [7.06, 8.61, 9.65], [8.74, 2.71, 4.53], [9.2, 6.55, 6.12]], "Y": [[1.69, 5.77, 0.47], [1.14, 3.62, 3.08], [0.93, 0.44, 2.45], [9.58, 0.47, 4.81], [0.74, 2.66, 6.21], [4.58, 5.65, 3.12], [2.78, 4.26, 9.0], [7.81, 7.41, 7.9], [10.88, 5.65, 8.18], [7.68, 4.61, 10.01], [10.49, 8.33, 5.6], [9.2, 6.09, 1.99], [7.65, 7.46, 4.45], [7.05, 2.76, 3.03], [2.23, 10.72, 5.44], [4.31, 3.35, 0.76], [7.65, 10.62, 8.34], [2.24, 5.62, 5.62], [4.03, 2.42, 5.67], [5.2, 6.92, 10.62], [11.04, 10.4, 8.29], [7.11, 1.27, 11.16]]}}, "density": {"method": "The volume that VASP's r²SCAN+rVV10 gave after the learned potential's quench.", "known_error": "It was 4% from the measured density (root mean square) in 45 oxide glasses and dense films.", "g_per_cm3": 7.21}, "thermal_conductivity": {"method": "Calculated by the harmonic theory of Allen and Feldman, in r²SCAN+rVV10 without spin, by our plane-wave PAW DFT code. That relaxed the cell's atoms again at its volume, to 0.003 eV/Å, and found its force constants by perturbation theory, at 500 eV and Γ. They were interpolated to 4×4×4 wavevectors, with the long-ranged forces of the Born charges. A mode's diffusivity sums its couplings to the others by the heat flux, and we gave that sum's delta function a Gaussian's standard deviation of 1 meV, which is four spacings of the lower half of the modes. The modes have Bose–Einstein statistics, and the structure is frozen at every temperature. Anharmonicity, the long free paths of sound waves, any electrons' heat and a film's interfaces are left out.", "known_error": "It usually reads low, and it failed its check on films. For about 55 bulk oxide glasses at room temperature, it gave a median 0.8 of the measured value, and 0.65 to 1.1 for eight in ten. About a quarter of those were measured as diffusivities, which we multiplied by our own heat capacities. For 19 oxide and nitride films the median was 0.8 too, but that range was 0.5 to 1.6, and it predicted the changes between one laboratory's films no better than assuming none. In–Zn and In–Ga–Zn oxides read 0.45 to 0.75, and no oxide of Hf or Zr could be checked. Other temperatures are nearly unchecked, and the cold values can be much lower still, as Si₃N₄'s was at 100 K.", "at_300_k_w_per_m_k": 0.826, "along_x_y_and_z_at_300_k_w_per_m_k": [0.814, 0.831, 0.833], "by_temperature_w_per_m_k": {"100 K": 0.433, "150 K": 0.587, "200 K": 0.697, "250 K": 0.773, "300 K": 0.826, "400 K": 0.89, "500 K": 0.925, "600 K": 0.945}}, "dielectric_response": {"method": "Perturbation theory in r²SCAN+rVV10 by our DFT code, on a shifted 2×2×2 mesh, with the ions' part from the harmonic modes at Γ. One soft mode can dominate that part in a cell.", "known_error": "These weren't themselves checked against measurements. In 356 oxide cells both constants were a median 2% above those of a method in VASP, whose static constant erred by about 25% against measured oxides. That one was 1.6 to 1.8 times too high for five of nine films with much La or Zr, and only 0.4 to 0.6 of the four highest measured constants, those of Nb₂O₅, SrTa₂O₆, LaLuO₃ and a bismuth borate.", "electronic_dielectric_constant": 4.86, "static_dielectric_constant": 23.5, "mean_born_charges_e": {"Hf": 4.58, "N": -3.11, "O": -2.6, "Y": 3.82}}, "notes_on_the_results": {"remarks": ["1 of the 6 melts showed Bragg peaks at first, and ended amorphous only when cooled again, faster."]}, "run_times": ["r²SCAN+rVV10 relaxation, perturbation theory with a field and Allen–Feldman sums in our DFT code (101 atoms): 871 s on 16 vCPUs (AMD EPYC)."]}